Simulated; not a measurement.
{"formula": "NaBa2OsO6", "space_group": "Fm-3m", "property": "surface energy and work function", "of": {"face": "(1 0 0)", "termination": "half a plane of Ba, with O at 0.19 Å beneath it as cut"}, "method": {"name": "r²SCAN on a slab", "program": "dft", "known_error": "In our r²SCAN tests on four faces of Fe and Ni, work functions were 0.25 to 1.0 eV too low, and Fe's mean surface energy matched measurement; other magnets' are untested."}, "notes": ["The slab was started in the crystal's magnetic order, and no other was tried at the face.", "The surface stress is rough: in our test on one face of a metal, it went from 0.8 to 1.9 N/m with the mesh and the thickness.", "The moments are sizes, for each element's outermost atoms, however deep those lie. Each is within a sphere whose radius is about 0.4 of its atom's shortest bond, so a change in that bond at the face changes the value by that alone.", "The cut leaves half of one plane on each side, and a face that ends in a whole plane can have very different values.", "The cut breaks 35.0 Ba–O (2.93 Å) and 5.8 Na–O (2.26 Å) bonds per nm², for the two new faces together.", "The slab is bare and stoichiometric. A learned potential (PET-OMat) chose its cut and starting positions, from which r²SCAN relaxed it. A reconstruction may have been missed, and no other thickness was tried.", "The values leave out spin–orbit coupling.", "The remaining notes are on the crystal's structure and ground state.", "Without a U, r²SCAN can turn an insulating oxide or halide with moments into a metal.", "The magnetic orders were compared without spin–orbit coupling, which is strong on Os, and can change which is lowest.", "r²SCAN can give a metal moments that are too large, or that the real one lacks, and can choose the wrong order."], "caution": "The crystal's structure or ground state is in some doubt; see the notes after the results.", "values": {"surface_energy_J_per_m2": 0.96, "work_function_eV": 2.5, "tensile_surface_stress_averaged_over_directions_N_per_m": -0.6, "outer_atoms_move_out_from_slab_middle_A": {"Ba": -0.46}, "moment_within_spheres_of_topmost_atoms_μB": {"Os": 0.38}, "their_moment_within_spheres_in_the_crystal_μB": {"Os": 0.44}}, "structure": {"cell": {"a": 8.278}, "sites": [["Na", "4a", 0, 0, 0], ["Ba", "8c", 0.25, 0.25, 0.25], ["Os", "4b", 0.5, 0.5, 0.5], ["O", "24e", 0.2728, 0, 0]], "relaxed_in": "r²SCAN", "starting_structure": "a measured one from the Crystallography Open Database", "slab": {"atoms": 60, "thickness_A": 12.4, "surface_cell": {"a": 8.28, "b": 8.28, "gamma": 90.0}}}, "ground_state": {"method": "r²SCAN", "program": "dft", "energy_above_hull_meV_per_atom": 0, "magnetic_order": "ferromagnetic"}, "notes_on_the_results": {"notes": ["Another cut of this face gives 0.96 J/m², as the mean of its two sides.", "Another cut of this face gives 1.0 J/m², as the mean of its two sides.", "The remaining notes are on the crystal's structure and ground state.", "The Os ions lie on a symmetry axis and, by a rough count from the net moment, may have their d level partly filled. Uniform strains that split it led to no clearly lower state, but no run started from a Jahn–Teller distortion that alternates from ion to ion. So r²SCAN could have missed a gap that needs such a distortion, or an order of the orbitals or charges."]}, "run_times": {"this_property": ["The learned potential PET-OMat, first guess at the structure, which DFT may not use (10 atoms): 10 s on 4 vCPUs (AMD EPYC).", "The learned potential PET-OMat, screening and relaxations of candidate slabs, 3 runs (at most 96 atoms): from 1.7 min (1 face) to 3.3 min (7 faces) on 16 vCPUs, summing to 7.1 min.", "r²SCAN relaxation in a fixed cell, 6 runs (spin-polarised, cell with vacuum): from 48 s (30 atoms, 49 k-points, 6 steps) to 2.7 min (60 atoms, 25 k-points, 6 steps) on 16 vCPUs (AMD EPYC), summing to 11 min.", "r²SCAN single point, 11 runs (spin-polarised): from 30 s (10 atoms, 1,400 k-points) to 3.2 min (60 atoms, 49 k-points, cell with vacuum) on 16 vCPUs (AMD EPYC), summing to 18 min.", "Together these used 9.6 vCPU-hours.", "These runs were for 6 cuts of its faces together."]}}